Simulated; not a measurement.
{"formula": "KBiMn2Cl8", "space_group": "P-1", "property": "Bader charges", "method": {"name": "r²SCAN+U+rVV10 (U = 1.7 eV on Mn), with Bader's analysis of the density", "program": "our DFT code", "known_error": "In our tests on over 100 crystals, our DFT code's and VASP's mean charges of an element differed by 0.01 e in the median, and by about 0.3 e at most, in perchlorates, where our DFT code's match a calculation with all the electrons."}, "notes": ["Sites are numbered by element in the order of the structure's list, and are given only where an element's atoms differ by 0.05 e or more.", "A Bader charge is not an oxidation state: in a salt it's usually smaller, and in an alloy it also counts how the atoms share the space.", "Our own script averages the atoms' charges, and gives any maximum of the density on a bond between two like atoms of a non-metal or metalloid to those atoms.", "The values leave out spin–orbit coupling.", "The remaining notes are on the crystal's structure and ground state.", "In our tests on five chlorides and bromides, the gap in r²SCAN with a U was up to 1.5 eV too narrow.", "With spin–orbit coupling a gap in r²SCAN+U+rVV10 is usually too narrow, so it needn't be nearer the real one than the gap without.", "r²SCAN+U+rVV10 can choose the wrong magnetic order, or give one to a crystal that really has none."], "values": {"mean_charges_e": {"K": 0.86, "Bi": 1.78, "Mn": 1.46, "Cl": -0.69}, "charges_of_unlike_sites_e": {"Cl1": -0.69, "Cl2": -0.67, "Cl3": -0.68, "Cl4": -0.74}, "mean_basin_volumes_Å3": {"K": 20.5, "Bi": 20.4, "Mn": 12.7, "Cl": 31.9}}, "structure": {"cell": {"a": 6.192, "b": 6.324, "c": 8.452, "alpha": 83.56, "beta": 81.89, "gamma": 85.38}, "sites": [["K", "1a", 0, 0, 0], ["Bi", "1b", 0, 0, 0.5], ["Mn", "2i", 0.459, 0.4776, 0.2243], ["Cl", "2i", 0.2399, 0.7954, 0.7213], ["Cl", "2i", 0.2535, 0.3373, 0.4848], ["Cl", "2i", 0.2921, 0.8435, 0.2599], ["Cl", "2i", 0.2791, 0.3684, 0.0111]], "relaxed_in": "r²SCAN+U+rVV10 (U = 1.7 eV on Mn)", "starting_structure": "a calculated one from the Alexandria database"}, "ground_state": {"method": "r²SCAN+U+rVV10", "program": "our DFT code", "energy_above_hull_meV_per_atom": 74, "magnetic_order": "antiferromagnetic"}, "run_times": {"this_property": ["Our DFT code, r²SCAN+U+rVV10 single point with Bader charges (24 atoms, 72 k-points, spin-polarised): 84 s on 16 vCPUs (Intel Xeon)."]}}